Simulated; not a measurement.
{"formula": "KTl2NbO4", "space_group": "Pmn2_1", "property": "relaxed structure and formation energy", "method": {"name": "r²SCAN+rVV10", "program": "our DFT code", "known_error": "On layered crystals in our tests, it missed measured formation enthalpies by 0.08 eV per atom and volumes by 1.9% on average. Its competing phases and elements may have used any of our builds. Put on one zero, their energies agreed within 0.13 meV per atom in nine of ten, but about one magnetic run in fifty ended in another state."}, "notes": ["A learned potential took the relaxation's first steps, and DFT finished it. No distortion of lower symmetry was looked for, except any that an order of spins or orbitals brings, so the crystal may be unstable against one.", "The values with spin–orbit coupling rest on a further run, with no atom moved. All the others leave it out. In our tests on six compounds, our DFT code and VASP differed by 0.01 eV per atom on average in the coupling's effect on the formation energy.", "The hull is built from a list of measured and predicted phases of these elements, in the same method. Most of those were relaxed by a learned potential and then loosely by DFT, which in a few left the potential's cell as it was.", "In our tests the cohesive energies of 22 transition metals missed by 0.4 eV per atom on average, and a compound carries its elements' errors in proportion.", "Without spin–orbit coupling, which lowers free atoms of Tl, Pb, Bi and Po, the cohesive energy is too high.", "A label such as O1 counts that element's sites, in the structure's order.", "The formation energy is relative to bcc K, hcp Tl, bcc Nb and O₂ molecules.", "Our list of phases has no other structure of this formula, so none was compared.", "The gap in r²SCAN+rVV10 is typically 20 to 30% too narrow, by our tests.", "With spin–orbit coupling a gap in r²SCAN+rVV10 is usually too narrow, so it needn't be nearer the real one than the gap without."], "structure": {"cell": {"a": 7.912, "b": 7.622, "c": 5.712}, "sites": [["K", "2a", 0, 0.1684, 0], ["Tl", "4b", 0.2601, 0.3392, 0.5018], ["Nb", "2a", 0, 0.8966, 0.4921], ["O", "2a", 0, 0.1418, 0.5216], ["O", "2a", 0, 0.8399, 0.174], ["O", "4b", 0.189, 0.8086, 0.6366]], "relaxed_in": "r²SCAN+rVV10", "before_relaxation": {"source": "a calculated one from the Alexandria database", "space_group": "Pmn2_1", "cell": {"a": 8.051, "b": 8.314, "c": 5.913}, "sites": [["K", "2a", 0, 0.1344, 0], ["Tl", "4b", 0.2486, 0.3167, 0.4985], ["Nb", "2a", 0, 0.8767, 0.4866], ["O", "2a", 0, 0.1033, 0.5264], ["O", "2a", 0, 0.8322, 0.1706], ["O", "4b", 0.1907, 0.7908, 0.6201]]}}, "values": {"formation_energy_eV_per_atom": -1.932, "energy_above_hull_meV_per_atom": 93, "cohesive_energy_eV_per_atom": 4.91, "band_gap_eV": 2.47, "gap_is_direct": false, "least_direct_gap_eV": 2.5, "density_g_per_cm3": 5.83, "volume_Å3_per_atom": 21.53, "magnetic_order": "none", "formation_energy_with_spin_orbit_eV_per_atom": -1.897, "band_gap_with_spin_orbit_eV": 2.37, "least_direct_gap_with_spin_orbit_eV": 2.44, "dimensions_of_bonding": 2, "is_polar": true, "nearest_neighbours_Å": {"Nb–O": 1.84, "Tl–O": 2.4, "K–O": 2.59}, "neighbours": {"K": "5 O at 2.59 to 2.99 Å", "Tl": "3 O (1 at 2.40, 1 at 2.54 and 1 at 2.55 Å) [distorted TlO₃ trigonal pyramid]", "Nb": "4 O (2 at 1.84, 1 at 1.87 and 1 at 1.88 Å) [NbO₄ tetrahedron]", "O1": "1 Nb at 1.88 Å, 2 Tl at 2.55 Å and 2 K at 2.74 and 2.99 Å", "O2": "1 Nb at 1.87 Å, 2 Tl at 2.54 Å and 1 K at 2.69 Å", "O3": "1 Nb at 1.84 Å, 1 Tl at 2.40 Å and 1 K at 2.59 Å"}, "shortest_distances_of_other_pairs_Å": {"K–Nb": 3.49, "K–Tl": 3.75, "Tl–Tl": 3.77, "Tl–Nb": 3.83}, "lowest_mixture_of_other_formulas": [{"formula": "KNbO3", "space_group": "R3m", "share_of_atoms": 0.625, "formation_energy_eV_per_atom": -2.832, "structure_is_from": "the Materials Project"}, {"formula": "Tl2O", "space_group": "R-3m", "share_of_atoms": 0.375, "formation_energy_eV_per_atom": -0.68, "structure_is_from": "the Materials Project"}], "energy_above_that_mixture_meV_per_atom": 93}, "notes_on_the_results": {"notes": ["Through its 3 O, Tl shares corners with 2 Tl (Tl–O–Tl 97 to 108°) and 3 Nb. Through its 4 O, Nb shares corners with 6 Tl. That count leaves out K.", "The strongest bonds, judged by their lengths, form layers, and the shortest contact between those is Tl–O at 3.70 Å.", "No moments survive from a start with parallel spins.", "The band gap is indirect, from Γ to a point near k = (0, 0.5, 0.27). The least direct gap lies at Γ. Here k is in the reciprocal axes of the conventional cell."]}, "run_times": {"relaxation_and_ground_state": ["The learned potential PET-MAD, first guess at the structure, which DFT may not use (16 atoms): 20 s on 4 vCPUs (AMD EPYC).", "Our DFT code, r²SCAN+rVV10 single point, 2 runs (16 atoms): 6 s (16 k-points) and 21 s (24 k-points, spin-polarised) on 4 vCPUs (AMD EPYC).", "Our DFT code, r²SCAN+rVV10 relaxation, 2 runs (16 atoms): 8 s (120 k-points, 2 steps) and 27 s (24 k-points, 9 steps) on 16 vCPUs.", "Our DFT code, r²SCAN+rVV10 single point with band energies (16 atoms, 36 k-points, bands at 55 k-points): 12 s on 16 vCPUs (Intel Xeon).", "Our DFT code, r²SCAN+rVV10 single point with band energies, 2 runs (16 atoms, 36 k-points): 18 s (bands at 7 k-points) and 23 s (bands at 18 k-points) on 4 vCPUs (Intel Xeon).", "Our DFT code, r²SCAN+rVV10+SOC single point with band energies, 2 runs (16 atoms, 16 k-points): 13 s (bands at 13 k-points) and 15 s (with a search for the band edges over many further k-points) on 16 vCPUs.", "Together these used 26 vCPU-minutes."]}}